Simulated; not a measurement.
{"formula": "Na2PdS2", "space_group": "Immm", "property": "effective masses", "method": {"name": "r²SCAN without spin–orbit coupling or phonons, as the bare bands' conductivity masses, averaged over each edge's carriers at 300 K", "program": "The DFT code and BoltzTraP2 26.3.1"}, "notes": ["A carrier's mass is the harmonic mean over directions.", "The distance to the next band is the least at one k-point, among the states within 0.1 eV of the edge.", "Values are capped at 50 mₑ. A heavier mass is only rough, and the interpolation's noise can make it far too light.", "Coordinates of k are in the reciprocal axes of the conventional cell."], "caution": "Some of these results are doubtful; see the notes after them.", "structure": {"cell": {"a": 3.515, "b": 6.712, "c": 8.352}, "sites": [["Na", "4i", 0, 0, 0.3032], ["Pd", "2b", 0, 0.5, 0.5], ["S", "4g", 0, 0.2355, 0]], "relaxed_in": "r²SCAN", "starting_structure": "a guess, made by putting other elements into another crystal's structure, and relaxing or resizing it with learned potentials"}, "values": {"electron_mass_mₑ": 0.45, "electron_masses_by_direction_mₑ": {"along a": 0.28, "along b": 0.33, "along c": "over 50"}, "electron_density_of_states_mass_mₑ": 2.7, "effective_density_of_conduction_states_at_300_K_per_cm3": 1.1e+20, "conduction_bottom_at": "near k = (0.26, 0.49, 0)", "distance_to_the_next_conduction_band_eV": 3.38, "hole_mass_mₑ": 1.3, "hole_masses_by_direction_mₑ": {"along b": 1.2, "along a": 1.3, "along c": 1.5}, "hole_density_of_states_mass_mₑ": 1.3, "effective_density_of_valence_states_at_300_K_per_cm3": 3.6e+19, "valence_top_at": "zone-boundary point k = (0, 0, 1)", "distance_to_the_next_valence_band_eV": 0.43}, "ground_state": {"method": "r²SCAN", "program": "dft", "energy_above_hull_meV_per_atom": 14, "magnetic_order": "none"}, "notes_on_the_results": {"notes": ["Electrons, whose edge lies at a point near k = (0.26, 0.49, 0): 0.28 mₑ along a, 0.33 along b and 64 along c, with a harmonic mean of 0.45. Their density-of-states mass, with all bands and valleys, is 2.73 mₑ. At the edge's own wavevector, the next band lies 3.88 eV higher. Among the states within 0.1 eV of the edge, that vertical distance falls to about 3.38 eV.", "The gap of these bands, 0.76 eV, is well under HSE06's with spin–orbit coupling, 1.63, so a light band's mass is probably too light.", "The remaining notes are on the crystal's structure and ground state.", "The crystal lies 14 meV per atom above another structure of this formula, one from the Materials Project in space group Cmc2_1.", "At its size, the gap in r²SCAN is typically 20 to 40% too narrow, by our tests, and can be under half the real one."], "on_the_method": {"known_error": "These bands' gap is far from HSE06's, which our tests don't cover, and a light band's mass can then be off by a factor of two or more."}}, "run_times": {"this_property": ["r²SCAN single point with band energies, 6 runs (5 atoms, 288 k-points): from 7 s (bands at 1 k-point) to 21 s (bands at 320 k-points) on 4 vCPUs (Intel Xeon), summing to 93 s.", "BoltzTraP2, band interpolation and Boltzmann transport (5 atoms, 2 bands, 597 irreducible k-points): 8 s on 4 vCPUs (AMD EPYC).", "Together these used 6.7 vCPU-minutes."]}}